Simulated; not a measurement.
{"formula": "BeO", "crystal": "BeO", "space_group": "P6_3mc", "property": "how much a point defect lowers the lattice thermal conductivity", "of": {"defect": "B on Be's site", "site": "2b (0.3333, 0.6667, 0.0001)", "charge": -1, "unpaired_electrons": 0, "guest's_distance_from_that_site_in_r²SCAN_Å": 0.79, "masses_amu": {"B": 10.8, "Be": 9.0}, "1e20_per_cm3_as_percent_of_the_atoms": 0.069}, "series": ["Defects on Be's site in BeO, at a charge of −1, as scatterers of heat", "B on Be's site in BeO, at each charge, as a scatterer of heat", "B on Be's site in different crystals, at a charge of −1, as a scatterer of heat"], "method": {"programs": "VASP 6.6.1 for the forces, phono3py 4.13 for three-phonon scattering and the Boltzmann equation, FourPhonon 1.3 for four-phonon scattering, and our own scripts for the sum over the three lowest branches, isotope scattering (by Tamura's formula), relaxations, force constants and T-matrix", "steps": ["The defect's spin and starting structure were taken from a separate search of ours in VASP, among several structures. By that search's energies in r²SCAN, set against HSE06's band edges, this is its stable charge for Fermi levels from 7.53 to 8.49 eV above the valence-band top, in a gap of 9.56 eV.", "It was relaxed in r²SCAN in supercells of 72 and 192 sites, and from r²SCAN's structure in HSE06 and in PBEsol in 72, each at that method's own lattice constants, in a uniform background charge. Since one k-point can distort a defect in the small supercell, r²SCAN relaxed it there with 3 symmetric ones, and the force that one alone then leaves was taken out of the other two methods' relaxations. Its distances and stretching constants are given for the large supercell in r²SCAN, and for the small one in the other two.", "In each of those, force constants were calculated for the guest and its first neighbours, and for any far-moved or spin-bearing atoms and their neighbours, by moves of ±0.02 Å, with symmetry used for equivalent atoms. In r²SCAN's small supercell that was done for the nearest 21 atoms, out to about the second neighbours, and every method takes the outer ones' part from there. HSE06 and PBEsol take the change from the small supercell to the large one from r²SCAN. Further out, to about 7 Å, the change in the force constants comes from the defect's strain and the pure crystal's third-order constants.", "Each phonon's rate of scattering is the T-matrix's, which holds to all orders for one defect in an endless crystal (after Mingo and others, 2010). It's averaged over the defect's orientations, multiplied by the concentration, and added to the phonon's other rates. A rate that is given for a frequency is a weighted mean over the phonons within about 12% of it, each scaled to it as the fourth power (or within about 20% and as the square, for the pure crystal's). So near a sharp resonance it can be far from the rate at that very frequency. Mass and bonds interfere, so their separate parts don't add up to the whole. A resonance here is a frequency at which one scattering channel's phase shift rises through an odd multiple of π/2, where that channel scatters as strongly as it can. It may be sharp or very broad, and is counted only if the shift goes on by at least 0.1π before it falls back. The shifts are found with the crystal's spectrum smoothed over about 0.2% of its highest frequency, so a resonance that needs a sharper feature of that spectrum, such as a flat band's edge, isn't counted. In 200 tests on coarser grids of frequencies and wavevectors, 96% gave the same result within 3%. In the others the lowest resonance moved by up to 60%, or was found on only one grid.", "The pure crystal was relaxed in each method, at 0 K and with no thermal expansion. HSE06's was relaxed in r²SCAN with the hybrid's change in the forces and stress added, as found in a supercell of 72 atoms.", "Its harmonic force constants come from moving each atom by ±0.02 Å, in r²SCAN in a supercell of 192 atoms. HSE06's and PBEsol's are those, plus the method's own difference from r²SCAN in 72 atoms. Each supercell has one k-point, away from Γ, and a cutoff of 420 eV. The dipoles' long-range part has VASP's Born charges in PBEsol, and the electronic permittivity in r²SCAN from our DFT code. It's multiplied by 0.97 in HSE06 and 0.87 in PBEsol, as fitted to their distant force constants.", "Its third- and fourth-order constants were fitted to the forces in small, randomly shaken supercells, in r²SCAN and in PBEsol. HSE06 has no fit of its own. It takes r²SCAN's, with the third order multiplied by 1.06, the ratio of the two methods' cubic forces in one shaken supercell.", "The conductivity is the lattice's alone, with three-phonon, four-phonon and natural isotope scattering, and is a mean over directions unless one is named. Relaxation times were summed over a mesh of 10,625 wavevectors, except in the three lowest branches, which our own script summed over 6,000 distinct ones that crowd towards Γ. There the three- and four-phonon rates are interpolated, with the three-phonon ones near Γ calculated on meshes two and four times as fine. For longer waves than were calculated, both are taken to fall as the square of the frequency. What the full solution of the Boltzmann equation adds to the relaxation times' result was taken from a mesh of 2,025 wavevectors, and the tunnelling between branches was added."], "known_error": "This method missed our pass mark against measurements at 300 K. For 11 impurities that give few free carriers, r²SCAN's added thermal resistivity is typically off by a factor of 1.6, either way, where the mark was 1.5. The worst three are off by 2.5 to 3, and the conductivity itself typically by 22%. Of 21 pairs of their samples that differ clearly, 15 are in the right order. A twelfth impurity gave no result. No oxide is in that check. It's much worse for dopants that give free carriers. For five in Si, 3C-SiC and GaN, the measured added resistivity is typically four times r²SCAN's, and can be far more, probably because the carriers' own scattering is left out. So these values aren't those of a crystal with that many free carriers. The change in the force constants is cut off beyond the nearest atoms, in every method alike. Against r²SCAN's own forces for a frozen sound wave, on ten dopants, that put the bonds' part of the scattering off by about 10% in the middle of the acoustic band, and by a typical factor of 1.5 (2.7 at worst) at the lowest frequencies tested, either way. Against published calculations of 12 defects, r²SCAN's added resistivity is within 40% for nine. For three shallow dopants it's about two to four times smaller than theirs, which we haven't explained."}, "results": {"r²SCAN": {"mean_conductivity_at_300_K_without_free_carriers_W_per_m_K": {"pure": 348, "1e17 per cm³": 347, "1e18 per cm³": 340, "1e19 per cm³": 286, "1e20 per cm³": 128, "1e21 per cm³": 33.2}, "defects_per_cm3_that_lower_it_by": {"a tenth": 5e+18, "half": 5.3e+19}, "with_1e20_defects_per_cm3": {"fall_at_300_K_percent": 63, "added_thermal_resistivity_at_300_K_m_K_per_kW": 4.9, "conductivity_at_300_K_with_part_of_the_scattering_W_per_m_K": {"the change of mass alone": 344, "the change of the bonds alone": 129}, "other_conductivities_W_per_m_K": {"across c, at 300 K": {"pure": 346, "with_defects": 121}, "along c, at 300 K": {"pure": 353, "with_defects": 144}, "at 200 K": {"pure": 692, "with_defects": 162}, "at 400 K": {"pure": 228, "with_defects": 109}, "at 600 K": {"pure": 131, "with_defects": 82.1}, "with boundaries that limit free paths to 20 nm, at 300 K": {"pure": 55.0, "with_defects": 39.0}, "with boundaries that limit free paths to 100 nm, at 300 K": {"pure": 155, "with_defects": 73.9}, "with boundaries that limit free paths to 1000 nm, at 300 K": {"pure": 291, "with_defects": 106}}, "below_which_half_of_the_heat_is_carried_by_relaxation_times_at_300_K": {"frequency_THz": {"pure": 11}, "free_path_nm": {"pure": 87}}, "mean_scattering_rates_of_phonons_at_300_K_per_ns": {"3 THz": {"by_the_defects": 7.0, "by_their_mass_alone": 0.0019, "by_their_bonds_alone": 6.8, "in_the_pure_crystal": 11}, "4 THz": {"by_the_defects": 52, "by_their_mass_alone": 0.0062, "by_their_bonds_alone": 48, "in_the_pure_crystal": 22}, "6 THz": {"by_the_defects": 130, "by_their_mass_alone": 0.035, "by_their_bonds_alone": 130, "in_the_pure_crystal": 56}, "8 THz": {"by_the_defects": 140, "by_their_mass_alone": 0.13, "by_their_bonds_alone": 140, "in_the_pure_crystal": 85}, "12 THz": {"by_the_defects": 150, "by_their_mass_alone": 1.1, "by_their_bonds_alone": 150, "in_the_pure_crystal": 73}, "16 THz": {"by_the_defects": 170, "by_their_mass_alone": 1.2, "by_their_bonds_alone": 170, "in_the_pure_crystal": 89}}}, "lowest_resonance": {"frequency_THz": 5.0}, "the_guest's_neighbours": [{"to": "2 O", "distance_Å": 1.53, "stretching_constant_eV_per_Å2": 9.9}, {"to": "1 O", "distance_Å": 1.57, "stretching_constant_eV_per_Å2": 5.9}, {"to": "2 Be", "distance_Å": 1.85, "stretching_constant_eV_per_Å2": 9.6}, {"to": "1 O", "distance_Å": 2.65, "stretching_constant_eV_per_Å2": -1.0}], "Be's_neighbours_in_the_pure_crystal": [{"to": "3 O", "distance_Å": 1.64, "stretching_constant_eV_per_Å2": 5.0}, {"to": "1 O", "distance_Å": 1.65, "stretching_constant_eV_per_Å2": 4.6}], "principal_stiffnesses_against_moving_that_atom_alone_eV_per_Å2": {"B": [21.9, 25.6, 31.7], "Be in the pure crystal": [15.8, 16.9, 16.9]}}, "HSE06": {"mean_conductivity_at_300_K_without_free_carriers_W_per_m_K": {"pure": 377, "1e17 per cm³": 376, "1e18 per cm³": 369, "1e19 per cm³": 309, "1e20 per cm³": 139, "1e21 per cm³": 37.5}, "defects_per_cm3_that_lower_it_by": {"a tenth": 4.9e+18, "half": 5.3e+19}, "with_1e20_defects_per_cm3": {"fall_at_300_K_percent": 63, "added_thermal_resistivity_at_300_K_m_K_per_kW": 4.5, "conductivity_at_300_K_with_part_of_the_scattering_W_per_m_K": {"the change of mass alone": 373, "the change of the bonds alone": 140}, "other_conductivities_W_per_m_K": {"across c, at 300 K": {"pure": 374, "with_defects": 131}, "along c, at 300 K": {"pure": 385, "with_defects": 157}, "at 200 K": {"pure": 749, "with_defects": 180}, "at 400 K": {"pure": 249, "with_defects": 119}, "at 600 K": {"pure": 146, "with_defects": 90.0}, "with boundaries that limit free paths to 20 nm, at 300 K": {"pure": 56.8, "with_defects": 40.3}, "with boundaries that limit free paths to 100 nm, at 300 K": {"pure": 162, "with_defects": 77.2}, "with boundaries that limit free paths to 1000 nm, at 300 K": {"pure": 312, "with_defects": 112}}, "below_which_half_of_the_heat_is_carried_by_relaxation_times_at_300_K": {"frequency_THz": {"pure": 11}, "free_path_nm": {"pure": 92}}, "mean_scattering_rates_of_phonons_at_300_K_per_ns": {"3 THz": {"by_the_defects": 5.3, "by_their_mass_alone": 0.0019, "by_their_bonds_alone": 5.2, "in_the_pure_crystal": 12}, "4 THz": {"by_the_defects": 31, "by_their_mass_alone": 0.006, "by_their_bonds_alone": 29, "in_the_pure_crystal": 22}, "6 THz": {"by_the_defects": 170, "by_their_mass_alone": 0.034, "by_their_bonds_alone": 170, "in_the_pure_crystal": 51}, "8 THz": {"by_the_defects": 130, "by_their_mass_alone": 0.13, "by_their_bonds_alone": 130, "in_the_pure_crystal": 75}, "12 THz": {"by_the_defects": 150, "by_their_mass_alone": 1.1, "by_their_bonds_alone": 150, "in_the_pure_crystal": 73}, "16 THz": {"by_the_defects": 160, "by_their_mass_alone": 1.1, "by_their_bonds_alone": 170, "in_the_pure_crystal": 85}}}, "lowest_resonance": {"frequency_THz": 5.4}, "the_guest's_neighbours": [{"to": "2 O", "distance_Å": 1.52, "stretching_constant_eV_per_Å2": 10.9}, {"to": "1 O", "distance_Å": 1.56, "stretching_constant_eV_per_Å2": 6.7}, {"to": "2 Be", "distance_Å": 1.86, "stretching_constant_eV_per_Å2": 9.4}, {"to": "1 O", "distance_Å": 2.66, "stretching_constant_eV_per_Å2": -1.0}], "Be's_neighbours_in_the_pure_crystal": [{"to": "3 O", "distance_Å": 1.64, "stretching_constant_eV_per_Å2": 5.5}, {"to": "1 O", "distance_Å": 1.65, "stretching_constant_eV_per_Å2": 5.1}], "principal_stiffnesses_against_moving_that_atom_alone_eV_per_Å2": {"B": [23.7, 27.6, 32.1], "Be in the pure crystal": [16.7, 17.8, 17.8]}}, "PBEsol": {"mean_conductivity_at_300_K_without_free_carriers_W_per_m_K": {"pure": 366, "1e17 per cm³": 366, "1e18 per cm³": 359, "1e19 per cm³": 303, "1e20 per cm³": 141, "1e21 per cm³": 40.2}, "defects_per_cm3_that_lower_it_by": {"a tenth": 5.1e+18, "half": 5.7e+19}, "with_1e20_defects_per_cm3": {"fall_at_300_K_percent": 61, "added_thermal_resistivity_at_300_K_m_K_per_kW": 4.4, "conductivity_at_300_K_with_part_of_the_scattering_W_per_m_K": {"the change of mass alone": 363, "the change of the bonds alone": 142}, "other_conductivities_W_per_m_K": {"across c, at 300 K": {"pure": 362, "with_defects": 132}, "along c, at 300 K": {"pure": 376, "with_defects": 159}, "at 200 K": {"pure": 738, "with_defects": 189}, "at 400 K": {"pure": 241, "with_defects": 118}, "at 600 K": {"pure": 140, "with_defects": 87.9}, "with boundaries that limit free paths to 20 nm, at 300 K": {"pure": 55.7, "with_defects": 39.5}, "with boundaries that limit free paths to 100 nm, at 300 K": {"pure": 158, "with_defects": 75.6}, "with boundaries that limit free paths to 1000 nm, at 300 K": {"pure": 301, "with_defects": 111}}, "below_which_half_of_the_heat_is_carried_by_relaxation_times_at_300_K": {"frequency_THz": {"pure": 10}, "free_path_nm": {"pure": 91}}, "mean_scattering_rates_of_phonons_at_300_K_per_ns": {"3 THz": {"by_the_defects": 4.9, "by_their_mass_alone": 0.0021, "by_their_bonds_alone": 4.8, "in_the_pure_crystal": 12}, "4 THz": {"by_the_defects": 27, "by_their_mass_alone": 0.0068, "by_their_bonds_alone": 25, "in_the_pure_crystal": 22}, "6 THz": {"by_the_defects": 150, "by_their_mass_alone": 0.038, "by_their_bonds_alone": 160, "in_the_pure_crystal": 49}, "8 THz": {"by_the_defects": 130, "by_their_mass_alone": 0.15, "by_their_bonds_alone": 130, "in_the_pure_crystal": 70}, "12 THz": {"by_the_defects": 160, "by_their_mass_alone": 1.0, "by_their_bonds_alone": 160, "in_the_pure_crystal": 74}, "16 THz": {"by_the_defects": 160, "by_their_mass_alone": 0.97, "by_their_bonds_alone": 160, "in_the_pure_crystal": 94}}}, "lowest_resonance": {"frequency_THz": 5.4}, "the_guest's_neighbours": [{"to": "2 O", "distance_Å": 1.53, "stretching_constant_eV_per_Å2": 10.4}, {"to": "1 O", "distance_Å": 1.56, "stretching_constant_eV_per_Å2": 6.5}, {"to": "2 Be", "distance_Å": 1.87, "stretching_constant_eV_per_Å2": 8.7}, {"to": "1 O", "distance_Å": 2.66, "stretching_constant_eV_per_Å2": -1.0}], "Be's_neighbours_in_the_pure_crystal": [{"to": "3 O", "distance_Å": 1.65, "stretching_constant_eV_per_Å2": 5.6}, {"to": "1 O", "distance_Å": 1.65, "stretching_constant_eV_per_Å2": 5.1}], "principal_stiffnesses_against_moving_that_atom_alone_eV_per_Å2": {"B": [22.4, 26.0, 29.1], "Be in the pure crystal": [16.0, 17.0, 17.0]}}}, "agreement": "At 300 K, 1e20 of these defects per cm³ lower the mean conductivity by 63% in r²SCAN, 63% in HSE06 and 61% in PBEsol. So the methods agree closely on the added resistivity, whose largest value is 1.13 times the smallest. Beside that of the Be that it replaces, the guest's mean stiffness is 59% higher in r²SCAN, 60% higher in HSE06 and 55% higher in PBEsol. In every method the change of the bonds alone scatters more than that of mass. The lowest resonance is at 5.0 THz in r²SCAN, 5.4 THz in HSE06 and 5.4 THz in PBEsol.", "structure": {"host": {"cell_in_Å": {"r²SCAN": {"a": 2.693, "c": 4.374}, "HSE06": {"a": 2.684, "c": 4.36}, "PBEsol": {"a": 2.694, "c": 4.376}}, "sites_in_r²SCAN": [["Be", "2b", 0.3333, 0.6667, 0.0001], ["O", "2b", 0.3333, 0.6667, 0.3779]], "starting_structure": "a measured one from the Crystallography Open Database"}, "the_guest's_place_in_r²SCAN_as_fractions_of_the_cell": [0.169, 0.337, 0.044], "nearby_atoms_in_r²SCAN_in_Å_from_the_guest_with_x_along_a_and_y_in_the_plane_of_a_and_b": [["B", 0.0, 0.0, 0.0], ["O", 1.31, 0.15, -0.77], ["O", -1.31, 0.14, -0.77], ["O", 0.0, 0.71, 1.4], ["Be", 1.06, -1.52, -0.08], ["Be", -1.06, -1.52, -0.08], ["Be", 1.36, -0.06, 2.02], ["Be", -1.36, -0.06, 2.02], ["O", 1.37, -1.62, 1.56], ["O", -1.38, -1.62, 1.56], ["O", 0.0, 2.53, -0.79], ["O", 0.0, -2.53, -0.81], ["Be", 1.32, 0.04, -2.4], ["Be", -1.32, 0.04, -2.4], ["Be", 2.67, 0.81, -0.2], ["Be", -2.67, 0.81, -0.2]]}, "notes": {"on all the methods": ["These values are for this defect alone, spread at random, with no clusters or precipitates. The higher concentrations may be far more than the crystal can dissolve.", "A charged defect comes with free carriers or with other defects that balance its charge, and their own scattering is left out, as is any heat that carriers conduct. For a shallow dopant, the free carriers can scatter more than the dopant does.", "The charge's pull on the ions is included only within the supercell. In 16 tests in r²SCAN, carrying it on to 11 Å by Coulomb's law typically raised the added resistivity by about 10% (from −4 to +21%), so it's probably a little low here, unless other charges screen that pull. The rates at the lowest frequencies typically rose by half, and at most nearly threefold, while some others fell. In 56 more tests it moved the lowest resonance by over 10% in about a tenth, and at most by a factor of two.", "In r²SCAN the guest has moved 0.8 Å off the site of the Be that it replaces, so it isn't a plain substitution.", "Spin–orbit coupling is left out.", "In r²SCAN, the added resistivity at 1e20 per cm³ changes by 1.2% without the finest mesh of wavevectors, by relaxation times, and by 3.2% if the second neighbours' own force constants come from the strain alone.", "The pure crystal's own force constants and scattering rates were calculated once beforehand, in 112 core-hours, which the runs below leave out.", "VASP prints its BRMIX warning once in a charged cell's first, rough run, since that starts from neutral atoms' density. That one is harmless."]}, "run_times": ["r²SCAN relaxation in VASP (72 atoms): 533 s on 32 vCPUs (Intel Xeon).", "r²SCAN relaxation in VASP, 2 runs (72 to 192 atoms): 36 to 1,111 s each on 16 vCPUs (AMD EPYC).", "r²SCAN force constants in VASP, 4 runs (72 to 192 atoms): 921 to 2,180 s each on 16 vCPUs (AMD EPYC).", "the change in the force constants, and the supercell's stability, 4 runs: 1 to 2 s each on 4 vCPUs (AMD EPYC).", "the T-matrix, and the Boltzmann equation in phono3py, 3 runs: 168 to 319 s each on 16 vCPUs (AMD EPYC, Intel Xeon).", "the scattering's phase shifts, for any resonances, 3 runs: 66 to 76 s each on 16 vCPUs (AMD EPYC, Intel Xeon).", "HSE06 relaxation in VASP (72 atoms): 339 s on 16 vCPUs (AMD EPYC).", "HSE06 force constants in VASP (72 atoms): 1,678 s on 16 vCPUs (AMD EPYC).", "PBEsol relaxation in VASP (72 atoms): 85 s on 16 vCPUs (AMD EPYC).", "PBEsol force constants in VASP (72 atoms): 330 s on 16 vCPUs (AMD EPYC)."]}